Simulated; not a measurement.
{"film": "amorphous In–Ga–Zn oxide (In:Ga:Zn = 2:2:1)", "defect": "one N in place of an O", "series": "N atoms in place of O in amorphous In–Ga–Zn oxide (In:Ga:Zn = 2:2:1), from site to site", "method": "Plane-wave PAW DFT in our DFT code, at the one k-point (¼, ¼, ¼) and at the film's own fixed lattice. r²SCAN found the structures, with the middle of a smooth cutoff at 330 eV in the searches and then at 540 eV. HSE06, DD-PBE0 and HISS are single points at those structures, at 510 eV. DD-PBE0 has 1/ε∞ = 0.278 of exact exchange, by the film's calculated ε∞, and HISS is a double range-separated hybrid. An even number of electrons was relaxed without spin, and then tested for a lower magnetic state in r²SCAN, but not in the hybrids. \"HSE06, relaxed\" is no single point, but has each structure converged again in HSE06. At each charge DFT relaxed starting structures about the site. Where a first round of those gave a form of the wanted sort, with an even number of electrons, a learned potential proposed more. The lowest form of that sort was taken, which needn't be the lowest in the cell. Where hops were searched, it then settled, step by step, into any lower minimum that it reaches with its charge kept, either over less than 0.2 eV or, if that minimum is no hop away, by a way no higher than its lowest hop. The film wasn't annealed about it. At −1 it's the ion N³⁻ at the chosen O's site, or within 2.5 Å of it. At 0 that N has one hole, and at +1 it's bonded to a neighbouring O, wherever the two then lie. A lone N with two holes, or one that is bonded to several O, wasn't searched. A single hole counts as trapped if two atoms have at least 0.45 of its spin in r²SCAN, by Hirshfeld's moments. r²SCAN tends to spread a hole, and to distort the film too little about it. It may find none where a hybrid would, and the hybrids' single points may bind one too weakly. That, or a missed form, would make the correlation energy U too low. A formation energy has the Fermi level at the same method's conduction edge, counts N from ½N₂ and O from ½O₂ at rest, and has Kumagai and Oba's correction for a charge's images. A level (q/q′) is the Fermi level at which those charges' lowest forms tie. Unless they say otherwise, levels are counted from the same method's conduction edge in the perfect cell, with its atoms at rest, so a positive one is in the band. The valence edge is that cell's highest filled level, and a level under it means that the holes would rather be in the band. Two charges' forms may lie at different places, and what is calculated from both then includes the energy of that move. The edges are from a 2×2×2 mesh through Γ. Electrons that spread over more than a quarter of the atoms are the band's, and give no value. Atoms' charges and spins, lengths and harmonic wavenumbers are r²SCAN's, the last with all but the defect's own atoms held. A free energy adds the ideal gases, those atoms' modes and an O₂'s spin states, less the chosen O's three modes for each O of the film that those atoms include or replace, and no other change in the film's vibrations or edges. To see whether the glass itself had relaxed, each of r²SCAN's forms was undone and relaxed, which can miss a gain. A form one hop away wasn't, and may include one. It's the end of a hop that was recorded, and others may end lower. In, Ga and Zn count as bonded to O, F or N within 2.65, 2.35 and 2.5 Å, and to Cl within 0.35 more. Two anions are bonded within 2.1 Å, or 2.3 with Cl. A metal's count of O leaves out an added O₂. Its bond to O is broken or made if it passes that length by 0.15 Å on both sides. Coordinates are in Å from the middle of the defect's anions, or from the O that has most of a lone hole, as are a form's distances to the chosen site and to other forms. The film's change leaves out any atom that is added or taken out, with its bonds.", "film's_making": "The film is modelled by 8 cubic, periodic and stoichiometric cells of 168 atoms, with no surface and no hydrogen of their own. A learned potential cooled each from a melt, at 10 K/ps from 1,900 to 700 K, at no pressure. r²SCAN relaxed the cells to zero pressure, though a cube keeps a shear stress of about 1 GPa, and aged them: it put a vacancy (neutral, and +2) or a proton at each O, or a hydride beside each metal atom, relaxed, undid that and relaxed again, and kept any form that was over 0.04 eV lower with no O–O or metal–metal bond. A wider search can still find lower ones. A sputtered or ALD film isn't made so, and its structure may differ.", "known_errors": "At 30 sites of ten such defects in three compositions, r²SCAN's search was repeated with up to twice the starts and other random shakes. Of their 55 forms, 51 kept their energy within 0.05 eV. The other four differed by 0.3 to 0.5 eV (20 to 35% of r²SCAN's mean gap), two each way, so a search can miss a lower form. In cells four times as large, relaxed again in r²SCAN at the lower cutoff and with no new search, 55 formation energies moved by 0.13 eV, and 39 levels by 0.12 (root mean squares; both about 9% of that gap). Those of charged added O, of two holes and of two trapped electrons moved by up to 0.5. At the same structures, 16 r²SCAN levels differed in VASP by 0.04 eV, and 47 formation energies by 0.08 (root mean squares; 3 and 6% of that gap). From each method's conduction edge, 27 two-electron levels of added O, and of N, F or Cl in an O's place, lay on average 0.60 eV higher in r²SCAN than in the RPA with G₀W₀'s edge, and 0.42 higher in HSE06 (20 and 14% of G₀W₀'s gap). DD-PBE0's and HISS's differed from the RPA's by 2 and 4% of it (root mean squares).", "lab_check": "No energy or level of this defect in an amorphous film was compared with a measurement, so those and their trends with composition are unchecked. In crystals, the enthalpies of making Zn₃N₂, GaN and InN from their metals' oxides and N₂, with O₂ given off, were compared with measured ones, at 298 K and with r²SCAN's harmonic modes. HSE06's were 8% too low (0.39 eV for each N; a root mean square), which misses our bar of 0.2 eV, DD-PBE0's 8%, r²SCAN's 6% and HISS's 3%. HSE06's changes between metals were off by 22% of the measured changes, within our bar of 50%. In crystalline ZnO, the (0/−1) level's depth under the conduction edge was compared with a measured optical threshold. HSE06's was 45% too shallow (0.95 eV), which misses our bar of 0.3 eV, r²SCAN's 72%, DD-PBE0's 30% and HISS's 27%, though a threshold can overstate a level's depth. There HSE06 puts most of the neutral form's hole on N, as is observed. The level's change between oxides is unchecked. HSE06's gap of amorphous InGaZnO₄ is 21% under measured ones, and DD-PBE0's and HISS's are 8 to 9% over.", "cell": {"atoms": "In28 Ga28 Zn14 O98", "side_Å": 12.98, "film's_density_g/cm³": 5.88}, "site": "cell 8, site 84 (In3Zn), an O that was chosen at random, apart from its cell's others", "that_O_in_the_perfect_film": {"its_metals_(and_how_many_O_each_has)": "In at 2.12 Å (5 O), Zn at 2.13 Å (5 O), In at 2.19 Å (6 O), In at 2.25 Å (5 O)", "Bader_charge_e": -1.28, "electron's_potential_energy_over_the_mean_at_O_eV": 0.66, "atoms_within_3.5_Å_of_it_xyz": "O 0.00 0.00 0.00; In -1.00 -0.97 -1.60; Zn 0.53 2.06 -0.07; In -0.81 0.27 2.01; In 1.22 -1.82 0.50; O -1.50 2.05 0.71; O 2.00 1.51 1.13; O 0.60 -1.29 2.41; O -0.36 -2.70 -0.64; O 2.35 -1.20 -1.09; O 0.29 0.09 -2.93; O -2.88 -0.25 -0.97; Ga 2.08 0.15 -2.31; Ga -2.80 1.51 -0.42; O -2.50 -1.05 2.01"}, "cell's_gap_eV": {"r²SCAN": 1.27, "HSE06": 2.41, "DD-PBE0": 3.39, "HISS": 3.33, "HSE06, relaxed": 2.46}, "calculated_static_permittivity_in_the_correction": 12.5, "charges": [{"charge": "+1", "starting_structures": "33", "it_is": "N bonded to an O", "bonds": ["O–N at 1.565 Å"], "its_anions": [{"atom": "O", "its_metals_(and_how_many_O_each_has)": "Ga at 1.81 Å (4 O), Zn at 2.21 Å (5 O), In at 2.60 Å (5 O)", "Bader_charge_e": -0.95}, {"atom": "N", "its_metals_(and_how_many_O_each_has)": "Zn at 2.01 Å (4 O), In at 2.18 Å (5 O), In at 2.30 Å (4 O)", "Bader_charge_e": -0.86}], "from_the_chosen_site_Å": 1.68, "film's_change": {"furthest_move": "Zn by 0.44 Å", "bonds_made": "1 Zn–O"}, "atoms_within_3.5_Å_xyz": "O -0.53 0.55 0.17; N 0.53 -0.55 -0.17; Ga -1.99 0.15 -0.83; Zn 1.94 0.85 -0.49; In 0.25 -1.24 1.89; Zn 0.03 2.28 1.42; In -0.04 -2.13 -1.73; O 0.70 0.71 2.68; O -2.06 -1.64 -1.22; O 1.17 1.95 -2.20; O 1.61 2.71 0.36; O -1.89 1.17 -2.37; O 3.14 0.08 0.89; O -1.49 -2.48 1.75; O -3.45 0.29 0.27", "its_own_atoms'_wavenumbers_cm⁻¹": [758, 598, 524, 492, 233, 177], "highest_filled_Kohn–Sham_level,_where_it's_over_the_valence_edge_and_lies_at_the_defect,_from_the_conduction_edge_eV": {"r²SCAN": -1.11, "HSE06": -2.13, "DD-PBE0": -3.08, "HISS": -2.98, "HSE06, relaxed": -2.08}, "formation_energy_eV": {"r²SCAN": 5.08, "HSE06": 5.21, "DD-PBE0": 5.67, "HISS": 5.88, "HSE06, relaxed": 5.24}, "of_which_the_images'_correction_in_r²SCAN_eV": 0.1, "to_add_for_a_free_energy_eV": {"against": "1 bar of N₂ and 0.2 bar of O₂", "100 °C": -0.08}}, {"charge": "0", "starting_structures": "7, of which 1 shared their charge with a band, or had no bond to hold it", "its_anions": [{"atom": "N", "its_metals_(and_how_many_O_each_has)": "Zn at 1.97 Å (3 O), In at 2.19 Å (5 O), In at 2.19 Å (4 O)", "Bader_charge_e": -1.15, "spin": 0.75}], "atoms_with_at_least_0.1_of_the_hole's_spin": [{"atom": "N", "its_metals_(and_how_many_O_each_has)": "Zn at 1.97 Å (3 O), In at 2.19 Å (5 O), In at 2.19 Å (4 O)", "Bader_charge_e": -1.15, "spin": 0.75, "is_the_defect's_own_atom": true}], "from_the_chosen_site_Å": 0.54, "film's_change": {"furthest_move": "O by 0.79 Å", "move_over_0.5_Å": "1 O", "bonds_broken": "1 Zn–O", "bonds_made": "1 In–O"}, "atoms_within_3.5_Å_xyz": "N 0.00 0.00 0.00; Zn 1.01 1.69 -0.12; In -0.66 -0.18 2.08; In -0.74 -1.36 -1.55; O -1.91 1.65 1.14; O 2.34 0.96 1.15; In 1.53 -2.38 0.55; Ga -2.70 0.99 -0.33; O -2.68 -0.78 -0.91; O 0.52 -0.38 -2.98; O 0.84 -1.75 2.38; O -0.15 -3.07 -0.50; O 2.46 -1.61 -1.08; Ga 2.29 -0.26 -2.34; O 0.48 2.72 -1.86; O -2.29 -1.57 2.05; O 0.00 1.61 3.06", "formation_energy_eV": {"r²SCAN": 4.61, "HSE06": 4.7, "DD-PBE0": 4.72, "HISS": 4.84, "HSE06, relaxed": 4.7}}, {"charge": "−1", "starting_structures": "34", "it_is": "a nitride ion", "its_anions": [{"atom": "N", "its_metals_(and_how_many_O_each_has)": "Ga at 1.93 Å (3 O), Zn at 1.98 Å (4 O), In at 2.16 Å (4 O), In at 2.20 Å (4 O)", "Bader_charge_e": -1.55}], "from_the_chosen_site_Å": 0.88, "film's_change": {"furthest_move": "O by 1.18 Å", "move_over_0.5_Å": "2 O and 1 Ga", "bonds_broken": "1 Ga–O and 1 Zn–O", "bonds_made": "1 In–O, 1 Ga–O and 1 Zn–O"}, "atoms_within_3.5_Å_xyz": "N 0.00 0.00 0.00; Ga -1.71 0.82 -0.31; Zn 1.37 1.44 -0.07; In -0.55 -1.56 -1.38; In -0.37 -0.42 2.13; O -1.94 1.56 1.32; O -2.59 -0.81 -0.77; O 2.62 0.71 1.27; O 0.73 -0.65 -2.88; In 1.84 -2.61 0.65; O 0.10 -3.25 -0.34; O 0.80 2.64 -1.77; O 1.14 -1.95 2.45; O -2.11 1.87 -1.83; Ga 2.49 -0.53 -2.24; O -1.98 -1.80 2.12; O 0.26 1.37 3.13; O 2.75 -1.86 -0.98", "its_own_atoms'_wavenumbers_cm⁻¹": [624, 540, 482], "highest_filled_Kohn–Sham_level,_where_it's_over_the_valence_edge_and_lies_at_the_defect,_from_the_conduction_edge_eV": {"HSE06": -2.0, "DD-PBE0": -2.95, "HISS": -2.82, "HSE06, relaxed": -2.07}, "formation_energy_eV": {"r²SCAN": 3.76, "HSE06": 3.56, "DD-PBE0": 3.2, "HISS": 3.46, "HSE06, relaxed": 3.54}, "of_which_the_images'_correction_in_r²SCAN_eV": 0.09, "to_add_for_a_free_energy_eV": {"against": "1 bar of N₂ and 0.2 bar of O₂", "100 °C": -0.05}}], "between_the_charges'_forms_in_r²SCAN_Å": {"+1 and 0": 1.2, "+1 and −1": 0.9, "0 and −1": 0.4}, "levels_from_the_conduction_edge_eV": {"(+1/−1)": {"r²SCAN": -0.66, "HSE06": -0.82, "DD-PBE0": -1.24, "HISS": -1.21, "HSE06, relaxed": -0.85}, "(+1/0)": {"r²SCAN": -0.47, "HSE06": -0.51, "DD-PBE0": -0.95, "HISS": -1.04, "HSE06, relaxed": -0.53}, "(0/−1)": {"r²SCAN": -0.85, "HSE06": -1.14, "DD-PBE0": -1.53, "HISS": -1.38, "HSE06, relaxed": -1.16}}, "those_levels_over_the_valence_edge_eV": {"(+1/−1)": {"r²SCAN": 0.61, "HSE06": 1.59, "DD-PBE0": 2.15, "HISS": 2.12, "HSE06, relaxed": 1.61}, "(+1/0)": {"r²SCAN": 0.8, "HSE06": 1.91, "DD-PBE0": 2.44, "HISS": 2.29, "HSE06, relaxed": 1.93}, "(0/−1)": {"r²SCAN": 0.43, "HSE06": 1.27, "DD-PBE0": 1.86, "HISS": 1.95, "HSE06, relaxed": 1.3}}, "correlation_energy_U,_the_second_electron's_level_less_the_first's_eV": {"r²SCAN": -0.37, "HSE06": -0.63, "DD-PBE0": -0.58, "HISS": -0.34, "HSE06, relaxed": -0.63}, "stablest_of_these_charges_at_the_conduction_edge,_before_any_hop": {"r²SCAN": "−1", "HSE06": "−1", "DD-PBE0": "−1", "HISS": "−1", "HSE06, relaxed": "−1"}, "those_methods_agree_on_it": true, "note_on_the_runs": "A run of rough relaxations has up to four, with the time of all and the steps of the longest.", "run_times": ["rough r²SCAN relaxations of a search, in our DFT code, 35 runs (168 atoms): 81 to 1,768 s each on 4 vCPUs (AMD EPYC, Intel Xeon).", "relaxations with a learned potential, and not DFT, 2 runs (168 atoms): 7 s each on one shared H100.", "r²SCAN relaxation and single point, in our DFT code, 5 runs (168 atoms): 204 to 862 s each on 8 vCPUs (AMD EPYC, Intel Xeon).", "single points in HSE06, DD-PBE0, HISS, with the search for lower states, in our DFT code, 3 runs (168 atoms): 41 to 121 s each on one H100.", "HSE06 relaxation and single point, in our DFT code, 3 runs (168 atoms): 23 to 47 s each on one H100.", "r²SCAN force constants by finite differences, in our DFT code, 3 runs (168 atoms): 256 to 1,193 s each on 8 vCPUs (AMD EPYC, Intel Xeon).", "the molecule N₂ in each method, with its modes, in our DFT code (2 atoms): 272 s on 8 vCPUs (Intel Xeon).", "the molecule O₂ in each method, in our DFT code (2 atoms): 53 s on one H100.", "rough r²SCAN relaxations of a search, in our DFT code (168 atoms): 38 s on 8 vCPUs (AMD EPYC).", "single points in HSE06, DD-PBE0, HISS, with the search for lower states, in our DFT code (168 atoms): 41 s on one H200.", "HSE06 relaxation and single point, in our DFT code (168 atoms): 28 s on one H200.", "single points in r²SCAN, HSE06, DD-PBE0, HISS, with the search for lower states, in our DFT code (168 atoms): 121 s on one H200.", "single points in HSE06, with the search for lower states, in our DFT code (168 atoms): 41 s on one H200."]}